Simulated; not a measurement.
{"material": "amorphous Ge₃₅Ga₁₈Te₂₆Se₂₁", "nominal_atomic_percent": {"Ga": 18.0, "Ge": 35.0, "Se": 21.0, "Te": 26.0}, "how_its_cells_were_made": "A learned potential (a NEP) cooled 6 melts of about 100 atoms (starting temperature 1200 K) at 0.7 K/ps, under 0.3 GPa, and another, PET-MAD, annealed them. VASP, in r²SCAN+rVV10 without spin, then relaxed each glass's atoms and volume at 0 K. The melts were cooled under a load, which was chosen to bring six trial glasses near their measured densities. So fast a quench leaves more disorder than a real glass has, and the composition may really crystallise or unmix.", "cell": "Number 5 of 6. One cell's values scatter about the glass's.", "atoms_in_the_cell": {"Ga": 18, "Ge": 35, "Se": 21, "Te": 26}, "structure": {"method": "A learned potential's quench, last relaxed in r²SCAN+rVV10 by our DFT code.", "cubic_cell_side_angstrom": 14.154, "positions_angstrom": {"Ga": [[6.12, 13.46, 1.96], [10.05, 13.2, 13.54], [5.45, 10.91, 4.72], [11.77, 2.15, 5.2], [0.41, 4.84, 12.05], [13.89, 0.12, 13.54], [11.22, 7.91, 0.89], [12.14, 12.72, 4.75], [1.53, 11.91, 4.39], [6.12, 5.74, 7.55], [8.93, 4.1, 3.11], [8.0, 8.05, 10.14], [12.17, 11.97, 11.76], [5.13, 12.83, 8.38], [2.01, 5.47, 13.88], [8.8, 5.55, 13.34], [3.73, 4.13, 10.86], [3.54, 10.81, 2.1]], "Ge": [[3.51, 4.84, 4.3], [0.24, 0.06, 7.78], [4.12, 0.41, 2.96], [14.02, 9.45, 8.44], [11.78, 10.78, 8.48], [7.97, 10.42, 9.5], [0.38, 11.61, 11.14], [9.66, 9.19, 13.65], [3.11, 8.35, 11.28], [10.64, 4.87, 10.33], [7.09, 1.5, 12.84], [0.68, 2.38, 8.54], [1.13, 14.05, 5.52], [2.04, 6.36, 5.94], [8.7, 10.77, 7.18], [2.04, 7.05, 1.67], [8.35, 0.15, 2.53], [7.85, 12.41, 11.05], [8.09, 7.95, 3.28], [9.45, 1.33, 5.86], [8.27, 13.29, 6.71], [5.53, 10.55, 9.13], [12.1, 6.43, 4.51], [10.91, 2.58, 9.21], [2.2, 4.17, 7.63], [1.42, 12.58, 9.13], [0.76, 9.21, 10.76], [13.08, 8.19, 12.13], [4.23, 8.47, 9.01], [10.17, 5.42, 6.42], [0.41, 2.6, 11.04], [12.3, 5.82, 11.98], [2.04, 3.01, 0.17], [0.52, 6.95, 3.75], [5.84, 3.27, 0.1]], "Se": [[11.11, 5.58, 14.13], [12.24, 12.51, 0.07], [7.51, 4.89, 1.2], [4.12, 7.45, 6.82], [4.07, 2.66, 1.78], [3.16, 10.06, 4.42], [5.96, 11.06, 2.34], [10.65, 8.1, 3.23], [2.39, 13.01, 2.18], [10.78, 9.95, 6.41], [5.96, 6.84, 9.89], [8.62, 4.15, 11.46], [7.87, 2.03, 4.03], [13.39, 8.64, 0.3], [13.35, 0.61, 4.08], [12.89, 1.01, 11.52], [0.12, 1.87, 0.95], [4.16, 6.6, 2.75], [7.92, 7.76, 12.73], [10.22, 13.38, 11.11], [3.27, 14.08, 9.21]], "Te": [[7.12, 9.17, 5.74], [13.85, 7.11, 7.25], [10.1, 6.97, 8.76], [9.31, 1.38, 0.39], [11.92, 13.36, 7.39], [9.72, 12.41, 3.71], [1.72, 12.68, 13.03], [8.75, 3.19, 7.62], [7.87, 5.74, 4.87], [1.84, 5.74, 9.91], [2.84, 1.85, 11.99], [3.05, 1.55, 5.13], [8.25, 11.34, 13.95], [10.97, 9.6, 11.42], [5.47, 13.72, 13.64], [5.76, 13.28, 5.77], [12.69, 3.55, 7.32], [4.65, 5.39, 13.03], [2.05, 10.63, 7.56], [13.49, 10.66, 3.97], [0.93, 4.31, 3.64], [7.3, 0.15, 9.02], [2.68, 9.23, 0.31], [4.7, 10.58, 11.61], [4.65, 3.4, 8.48], [11.55, 3.87, 3.15]]}}, "density": {"method": "The volume that VASP's r²SCAN+rVV10 gave after the learned potential's quench.", "known_error": "It was about 4% under the measured density in 32 chalcogenide glasses and films.", "g_per_cm3": 5.14}, "thermal_conductivity": {"method": "Calculated by the harmonic theory of Allen and Feldman, in r²SCAN+rVV10 without spin, by our plane-wave PAW DFT code. That relaxed the cell's atoms again at its volume, to 0.003 eV/Å, and found its force constants by perturbation theory, at 420 eV and Γ. They were interpolated to 4×4×4 wavevectors. The long-ranged forces of the Born charges are left out in this cell, where the filled and empty levels at that k-point, which may be a defect's, lie within 0.5 eV, and the levels there are smeared by 0.05 eV. A mode's diffusivity sums its couplings to the others by the heat flux, and we gave that sum's delta function a Gaussian's standard deviation of 0.42 meV, which is four spacings of the lower half of the modes. The modes have Bose–Einstein statistics, and the structure is frozen at every temperature. Anharmonicity, the long free paths of sound waves, any electrons' heat and a film's interfaces are left out.", "known_error": "It usually reads low, and it failed its check on changes. For about 35 chalcogenide glasses and films at room temperature, it gave a median of about 0.75 of the measured value, and 0.6 to 1.15 for eight in ten. Most bulk selenides read about 0.7, as did Ge₂Sb₂Te₅, the best-measured film, while one laboratory's films and two Te-rich glasses mostly read high. It followed the changes among bulk Ge–Ga–Se glasses, but among like tellurides it did worse than assuming none. Other temperatures are unchecked, and many such glasses soften or crystallise below 600 K.", "at_300_k_w_per_m_k": 0.182, "along_x_y_and_z_at_300_k_w_per_m_k": [0.188, 0.179, 0.177], "by_temperature_w_per_m_k": {"100 K": 0.163, "150 K": 0.174, "200 K": 0.178, "250 K": 0.18, "300 K": 0.182, "400 K": 0.183, "500 K": 0.183, "600 K": 0.184}}, "run_times": ["r²SCAN+rVV10 relaxation, perturbation theory and Allen–Feldman sums in our DFT code (100 atoms): 3,339 s on 16 vCPUs (AMD EPYC)."]}